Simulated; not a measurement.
{"material": "amorphous Mg₂Sc₂O₅ on monolayer WS₂", "family": "amorphous insulators on monolayer channels", "design": {"channel": "WS2", "host": "Mg", "guest": "Sc", "share": 0.5, "nitrogen": 0}, "what": "one periodic stack of amorphous Mg₂Sc₂O₅ and monolayer WS₂, with two interfaces", "formula": "Mg28Sc28W12H8O74S24", "method": "A stack is periodic, with one perfect trigonal prismatic sheet of 12 formula units between the two faces of a film of the insulator. The film was melted and quenched alone by the learned potential PET-MAD, with every mass set to 25 u, and four hydrogens on each face, which extra anions balance (two H₂O in an oxide). Restraints kept it within 21 Å, the anions apart, and each hydrogen on an anion near its face. That potential, with D3's dispersion, laid the sheet on the film and set the stack's height. Then r²SCAN+rVV10 relaxed its atoms for up to about eight steps at Γ, and r²SCAN at one other k-point lined up the sheet and the film's middle by the potentials at their atoms. The insulator's edges are medians over 6 cells of the glass alone, which PET-MAD quenched and r²SCAN relaxed. They are from PBE0 with 1/ε∞ of exact exchange, in one snapshot of PET-MAD's zero-point and 300 K vibrations. The sheet is cut from the 2H crystal, as r²SCAN+rVV10 relaxes that. Its edges are the free sheet's in HSE06, each moved as spin–orbit coupling moves r²SCAN's. The code is our DFT code, but for the crystal, the spin–orbit shifts and the glass's ε∞, which are VASP's.", "check_against_measurements": {"summary": "This method failed its check, against 20 barriers for holes by photoemission on MoS₂ and WS₂ of one or more layers. A change of insulator was 1.31 eV off (root mean square), where 0.5 was allowed and predicting no change gives 1.28. The values were 1.0 eV off, and the worst, one each of TiO₂ and ZnO, 2.5 eV. Three changes of channel on silica were 0.95 eV off, against 0.57. Six conduction edges by internal photoemission were from 0.4 eV too low to 1.4 eV too high. These figures are from before hydrogen was tethered to the anions in the melt. The channel's gap, which the barrier for electrons subtracts, is unchecked, as are the density, the permittivity and the bonds.", "properties": {}}, "caveats": ["The barriers rest on the dipoles of the film's faces, which the potential and the assumed amount of hydrogen set, and the standard errors leave that out. The potential feels no long-range field, and nothing keeps a film unpolarised. So a stack's barriers are for the film's middle, between faces whose own can differ by 2 eV. An insulator that is grown on a sheet may meet it quite differently, and its screening of the sheet's gap isn't included.", "A stack has a gap if r²SCAN gives it over 0.3 eV at its one k-point. The others are averaged in, and the mean is unsound if they are the majority.", "By our own rule, a cell is partly crystallised if its cations' strongest Bragg peak is over half a perfect crystal's. Glassy ones have 0.15 to 0.4 of it, and some lie between.", "The hybrid's gaps of these glasses can miss those of real films by about 2 eV either way. Silica's is 9.9 eV against a measured 8.9 (Afanas'ev and Stesmans, 2000).", "The quick quench leaves defects in some films, such as molecules of water, or silicon with under four anions."], "this_stack": {"electron_barrier_ev": 2.428, "hole_barrier_ev": 1.254, "r2scan_gap_at_one_k_point_ev": 1.949}, "mean_of_all_stacks": {"electron_barrier_ev": 2.546, "hole_barrier_ev": 1.136, "percent_with_a_gap": 100.0}, "partly_crystallised": false, "strongest_bragg_peak_of_the_cations": 0.399, "closest_pair_across_without_hydrogen": {"atoms": "S–O", "angstrom": 2.87}, "hydrogens_on_no_anion": 0, "oxygens_with_two_or_more_hydrogens": 0, "quench_ps": 14.7, "structure_from_learned_potential": {"lattice_angstrom": [[10.97, 0.0, 0.0], [-5.485, 9.5, 0.0], [0.0, 0.0, 23.937]], "sites_fractional": [["W", 0.1703, 0.671, 0.0618], ["S", 0.8365, 0.3399, 0.9962], ["S", 0.8367, 0.3333, 0.1247], ["W", 0.3378, 0.0052, 0.062], ["S", 0.0027, 0.6707, 0.9969], ["S", 0.005, 0.6728, 0.1276], ["W", 0.1709, 0.172, 0.0613], ["S", 0.837, 0.836, 0.996], ["S", 0.8387, 0.8422, 0.1268], ["W", 0.3365, 0.5049, 0.0621], ["S", 0.0055, 0.1723, 0.9945], ["S", 0.0027, 0.171, 0.1255], ["W", 0.5027, 0.8371, 0.0607], ["S", 0.1715, 0.5059, 0.9957], ["S", 0.1687, 0.504, 0.1271], ["W", 0.5034, 0.3374, 0.0631], ["S", 0.1705, 0.0042, 0.9967], ["S", 0.1704, 0.0054, 0.1272], ["W", 0.6712, 0.6743, 0.0633], ["S", 0.3396, 0.3394, 0.9967], ["S", 0.3361, 0.338, 0.1274], ["W", 0.8386, 0.0049, 0.0595], ["S", 0.5043, 0.6703, 0.9967], ["S", 0.5028, 0.673, 0.1276], ["W", 0.6688, 0.1706, 0.0601], ["S", 0.336, 0.8381, 0.9961], ["S", 0.3381, 0.8385, 0.1268], ["W", 0.8387, 0.5055, 0.0629], ["S", 0.5027, 0.1727, 0.9964], ["S", 0.5057, 0.1711, 0.1273], ["W", 0.0034, 0.838, 0.062], ["S", 0.6716, 0.5077, 0.0007], ["S", 0.6713, 0.5054, 0.1285], ["W", 0.0053, 0.3384, 0.0603], ["S", 0.6701, 0.0047, 0.9945], ["S", 0.672, 0.0044, 0.1238], ["O", 0.8238, 0.7281, 0.7691], ["Mg", 0.8522, 0.1293, 0.7268], ["Sc", 0.0329, 0.4598, 0.8116], ["O", 0.137, 0.8606, 0.5372], ["Mg", 0.1478, 0.7591, 0.3615], ["O", 0.4552, 0.0542, 0.7216], ["Sc", 0.42, 0.4953, 0.6581], ["Sc", 0.3707, 0.2494, 0.441], ["O", 0.2538, 0.5195, 0.2807], ["O", 0.3542, 0.9656, 0.823], ["O", 0.5545, 0.8235, 0.4034], ["O", 0.9563, 0.2932, 0.3013], ["O", 0.8702, 0.2609, 0.5797], ["O", 0.8628, 0.7766, 0.2553], ["Mg", 0.4547, 0.6369, 0.4547], ["Mg", 0.2307, 0.3805, 0.3501], ["Mg", 0.4685, 0.2919, 0.3129], ["O", 0.0961, 0.6104, 0.75], ["Sc", 0.6407, 0.5169, 0.7532], ["O", 0.8209, 0.9707, 0.8613], ["O", 0.6702, 0.2171, 0.476], ["Sc", 0.9662, 0.7174, 0.4893], ["O", 0.15, 0.375, 0.5283], ["Sc", 0.8436, 0.1586, 0.8486], ["O", 0.6822, 0.1023, 0.2437], ["Mg", 0.1721, 0.0547, 0.5423], ["Mg", 0.3539, 0.965, 0.6511], ["O", 0.5541, 0.3429, 0.3921], ["O", 0.3837, 0.0568, 0.4432], ["O", 0.5632, 0.8099, 0.2831], ["Mg", 0.4984, 0.786, 0.5554], ["O", 0.2175, 0.7612, 0.6389], ["Sc", 0.742, 0.3641, 0.4098], ["O", 0.7954, 0.4644, 0.7651], ["Sc", 0.5412, 0.0042, 0.3046], ["O", 0.5173, 0.1053, 0.6055], ["Sc", 0.0214, 0.1981, 0.4834], ["O", 0.7896, 0.5258, 0.4669], ["Sc", 0.0543, 0.2494, 0.6116], ["Sc", 0.6105, 0.0178, 0.4403], ["Mg", 0.6992, 0.1045, 0.6157], ["O", 0.2554, 0.0612, 0.6252], ["O", 0.5169, 0.4899, 0.5861], ["O", 0.6692, 0.9066, 0.6058], ["O", 0.3029, 0.4783, 0.7304], ["Mg", 0.3332, 0.034, 0.3615], ["Sc", 0.641, 0.5373, 0.5176], ["Sc", 0.389, 0.6943, 0.342], ["Mg", 0.6265, 0.2515, 0.7232], ["O", 0.9289, 0.3673, 0.4479], ["Mg", 0.5717, 0.5254, 0.3688], ["O", 0.0509, 0.6862, 0.2903], ["O", 0.8837, 0.9913, 0.3532], ["O", 0.9904, 0.2582, 0.7863], ["O", 0.3571, 0.8623, 0.3442], ["O", 0.6811, 0.137, 0.8027], ["O", 0.5588, 0.3782, 0.6814], ["Sc", 0.8023, 0.5835, 0.2862], ["Sc", 0.7194, 0.8141, 0.813], ["O", 0.5599, 0.5879, 0.8145], ["O", 0.4579, 0.1199, 0.2962], ["O", 0.9034, 0.8562, 0.4733], ["O", 0.5268, 0.3068, 0.791], ["O", 0.2093, 0.1344, 0.7489], ["O", 0.8516, 0.4527, 0.2362], ["O", 0.8391, 0.4466, 0.3385], ["O", 0.9992, 0.838, 0.6768], ["O", 0.2913, 0.3585, 0.8416], ["O", 0.3769, 0.2188, 0.5321], ["Sc", 0.504, 0.1331, 0.5229], ["Mg", 0.2841, 0.8493, 0.4865], ["O", 0.3925, 0.6512, 0.6237], ["Sc", 0.2357, 0.6239, 0.6908], ["O", 0.2914, 0.2298, 0.3565], ["Mg", 0.7603, 0.8325, 0.3025], ["O", 0.6818, 0.1382, 0.3632], ["Sc", 0.0435, 0.5023, 0.2996], ["Sc", 0.9494, 0.6574, 0.7321], ["Mg", 0.8291, 0.8393, 0.7005], ["O", 0.5954, 0.4793, 0.2897], ["Mg", 0.3346, 0.3846, 0.542], ["O", 0.6278, 0.389, 0.8913], ["Mg", 0.4811, 0.3985, 0.853], ["O", 0.421, 0.7616, 0.735], ["O", 0.4885, 0.9394, 0.5114], ["O", 0.4043, 0.5427, 0.3793], ["O", 0.1007, 0.4504, 0.6425], ["Mg", 0.183, 0.285, 0.7693], ["Sc", 0.7636, 0.8506, 0.4202], ["Sc", 0.3806, 0.6037, 0.8007], ["O", 0.9764, 0.1076, 0.6737], ["Sc", 0.835, 0.3806, 0.5252], ["Sc", 0.8905, 0.1754, 0.3692], ["Mg", 0.706, 0.3291, 0.8325], ["Sc", 0.0386, 0.7454, 0.6097], ["Sc", 0.813, 0.8763, 0.5481], ["O", 0.8833, 0.354, 0.8671], ["Sc", 0.5057, 0.9507, 0.7786], ["O", 0.1166, 0.7228, 0.4401], ["Mg", 0.5697, 0.7953, 0.6763], ["O", 0.8301, 0.7026, 0.5683], ["O", 0.5217, 0.8101, 0.839], ["Mg", 0.0939, 0.073, 0.3832], ["Sc", 0.1172, 0.5384, 0.4542], ["Mg", 0.1222, 0.0518, 0.6805], ["O", 0.9964, 0.0742, 0.5563], ["O", 0.1332, 0.9332, 0.3484], ["O", 0.0796, 0.2591, 0.401], ["O", 0.2693, 0.3123, 0.6216], ["O", 0.1715, 0.573, 0.3698], ["O", 0.2145, 0.5485, 0.8455], ["O", 0.6725, 0.3853, 0.5654], ["O", 0.7385, 0.7035, 0.3652], ["Sc", 0.437, 0.251, 0.6166], ["Mg", 0.3585, 0.1176, 0.7763], ["Mg", 0.1898, 0.5609, 0.5718], ["Mg", 0.054, 0.8601, 0.2763], ["O", 0.7189, 0.9176, 0.7391], ["O", 0.0208, 0.5705, 0.5388], ["O", 0.766, 0.2188, 0.6852], ["Mg", 0.7038, 0.5352, 0.6278], ["O", 0.31, 0.659, 0.5006], ["O", 0.4559, 0.4561, 0.4741], ["Mg", 0.774, 0.2817, 0.2822], ["O", 0.8901, 0.565, 0.6556], ["O", 0.1609, 0.1303, 0.4642], ["O", 0.8076, 0.0533, 0.4534], ["O", 0.6278, 0.7403, 0.504], ["O", 0.636, 0.6508, 0.6834], ["Mg", 0.9009, 0.3931, 0.6485], ["H", 0.279, 0.5049, 0.2438], ["H", 0.5436, 0.7813, 0.2445], ["H", 0.7051, 0.0819, 0.2075], ["H", 0.8603, 0.4575, 0.1962], ["H", 0.6865, 0.4438, 0.9215], ["H", 0.5215, 0.8252, 0.8786], ["H", 0.3101, 0.9174, 0.8569], ["H", 0.2434, 0.3924, 0.8656]]}, "structure_after_r2scan": {"lattice_angstrom": [[10.97, 0.0, 0.0], [-5.485, 9.5, 0.0], [0.0, 0.0, 23.937]], "sites_fractional": [["W", 0.0798, 0.6631, 0.0566], ["S", 0.7479, 0.3298, 0.9917], ["S", 0.7444, 0.3276, 0.1211], ["W", 0.2466, 0.9973, 0.0566], ["S", 0.9129, 0.6637, 0.9912], ["S", 0.9135, 0.6634, 0.1223], ["W", 0.0801, 0.1633, 0.0571], ["S", 0.7458, 0.829, 0.9917], ["S", 0.7479, 0.8322, 0.1234], ["W", 0.2464, 0.4971, 0.0575], ["S", 0.9137, 0.164, 0.9912], ["S", 0.913, 0.1632, 0.1224], ["W", 0.4131, 0.8302, 0.0565], ["S", 0.0806, 0.4966, 0.9912], ["S", 0.0798, 0.4974, 0.1229], ["W", 0.4132, 0.3306, 0.0574], ["S", 0.0794, 0.9968, 0.9913], ["S", 0.0805, 0.9967, 0.1227], ["W", 0.5801, 0.6647, 0.0584], ["S", 0.2466, 0.3309, 0.9919], ["S", 0.2464, 0.33, 0.123], ["W", 0.7463, 0.9966, 0.0567], ["S", 0.4137, 0.6629, 0.9918], ["S", 0.4126, 0.6648, 0.1233], ["W", 0.5792, 0.1626, 0.0561], ["S", 0.2464, 0.8303, 0.991], ["S", 0.2464, 0.8304, 0.1221], ["W", 0.7461, 0.4966, 0.0568], ["S", 0.4132, 0.1648, 0.9909], ["S", 0.4136, 0.1632, 0.1224], ["W", 0.9131, 0.8303, 0.0572], ["S", 0.5785, 0.4994, 0.9928], ["S", 0.5804, 0.4968, 0.1234], ["W", 0.914, 0.3305, 0.057], ["S", 0.5801, 0.9962, 0.9904], ["S", 0.5789, 0.9962, 0.1218], ["O", 0.8469, 0.7331, 0.7696], ["Mg", 0.8769, 0.1338, 0.7284], ["Sc", 0.0566, 0.4648, 0.8136], ["O", 0.1595, 0.8633, 0.5381], ["Mg", 0.171, 0.7586, 0.3619], ["O", 0.4782, 0.0582, 0.7241], ["Sc", 0.441, 0.4972, 0.6593], ["Sc", 0.3951, 0.248, 0.4424], ["O", 0.2709, 0.5121, 0.2825], ["O", 0.3902, 0.9787, 0.8287], ["O", 0.5756, 0.8233, 0.4031], ["O", 0.964, 0.2864, 0.2994], ["O", 0.8929, 0.2626, 0.5816], ["O", 0.882, 0.7747, 0.2542], ["Mg", 0.478, 0.6379, 0.4556], ["Mg", 0.2569, 0.3776, 0.3511], ["Mg", 0.4934, 0.2937, 0.3131], ["O", 0.1196, 0.614, 0.7518], ["Sc", 0.6656, 0.5224, 0.7541], ["O", 0.8464, 0.9761, 0.8626], ["O", 0.6941, 0.2166, 0.4777], ["Sc", 0.9887, 0.7186, 0.4902], ["O", 0.1727, 0.3771, 0.5287], ["Sc", 0.8706, 0.1642, 0.85], ["O", 0.7087, 0.0986, 0.2415], ["Mg", 0.1946, 0.0575, 0.5432], ["Mg", 0.3769, 0.9689, 0.6534], ["O", 0.5779, 0.3431, 0.393], ["O", 0.4081, 0.0569, 0.4431], ["O", 0.5833, 0.8049, 0.2836], ["Mg", 0.5215, 0.7868, 0.5562], ["O", 0.2401, 0.7651, 0.6413], ["Sc", 0.7645, 0.3634, 0.4121], ["O", 0.8209, 0.4701, 0.7672], ["Sc", 0.5679, 0.9994, 0.3051], ["O", 0.5407, 0.1073, 0.6073], ["Sc", 0.0434, 0.2015, 0.4829], ["O", 0.8124, 0.525, 0.4687], ["Sc", 0.076, 0.25, 0.6123], ["Sc", 0.633, 0.0174, 0.4414], ["Mg", 0.7222, 0.1064, 0.6178], ["O", 0.279, 0.0652, 0.6268], ["O", 0.5395, 0.4915, 0.5873], ["O", 0.6932, 0.9083, 0.6067], ["O", 0.3263, 0.4812, 0.7325], ["Mg", 0.3604, 0.0369, 0.3603], ["Sc", 0.6644, 0.5384, 0.5191], ["Sc", 0.4074, 0.6909, 0.3426], ["Mg", 0.6502, 0.2552, 0.7256], ["O", 0.9541, 0.3672, 0.4503], ["Mg", 0.5943, 0.5253, 0.3704], ["O", 0.067, 0.6814, 0.2916], ["O", 0.9038, 0.988, 0.352], ["O", 0.0158, 0.2643, 0.7881], ["O", 0.3797, 0.8628, 0.342], ["O", 0.7084, 0.1434, 0.8046], ["O", 0.5818, 0.3812, 0.6833], ["Sc", 0.8223, 0.5822, 0.2875], ["Sc", 0.7444, 0.819, 0.8137], ["O", 0.5827, 0.5933, 0.8145], ["O", 0.4997, 0.1293, 0.2959], ["O", 0.9266, 0.858, 0.4734], ["O", 0.5523, 0.3104, 0.7944], ["O", 0.2297, 0.1338, 0.7525], ["O", 0.8624, 0.4464, 0.2363], ["O", 0.8578, 0.4451, 0.3398], ["O", 0.0224, 0.841, 0.6778], ["O", 0.3145, 0.3535, 0.8464], ["O", 0.4019, 0.2198, 0.5327], ["Sc", 0.5275, 0.1323, 0.5246], ["Mg", 0.3067, 0.8527, 0.4871], ["O", 0.4148, 0.6537, 0.6248], ["Sc", 0.257, 0.6262, 0.6921], ["O", 0.3163, 0.2269, 0.3564], ["Mg", 0.7789, 0.8272, 0.3027], ["O", 0.7022, 0.1336, 0.365], ["Sc", 0.0585, 0.4957, 0.3018], ["Sc", 0.9733, 0.6621, 0.7328], ["Mg", 0.8526, 0.8456, 0.7007], ["O", 0.6157, 0.4813, 0.2903], ["Mg", 0.3577, 0.3862, 0.5425], ["O", 0.6687, 0.4203, 0.8927], ["Mg", 0.509, 0.4077, 0.8539], ["O", 0.4437, 0.7658, 0.7363], ["O", 0.5108, 0.9392, 0.5125], ["O", 0.4263, 0.5419, 0.3804], ["O", 0.1234, 0.4522, 0.6439], ["Mg", 0.2087, 0.2882, 0.773], ["Sc", 0.7862, 0.8505, 0.4205], ["Sc", 0.4058, 0.6125, 0.8009], ["O", 0.9979, 0.107, 0.6748], ["Sc", 0.8586, 0.3825, 0.5267], ["Sc", 0.9102, 0.171, 0.3679], ["Mg", 0.7324, 0.3365, 0.835], ["Sc", 0.0618, 0.7481, 0.6106], ["Sc", 0.8364, 0.8786, 0.5485], ["O", 0.9079, 0.3582, 0.8706], ["Sc", 0.5343, 0.9575, 0.78], ["O", 0.1396, 0.7246, 0.4409], ["Mg", 0.591, 0.7972, 0.6772], ["O", 0.8535, 0.7052, 0.5688], ["O", 0.5475, 0.8157, 0.8399], ["Mg", 0.1174, 0.0719, 0.3841], ["Sc", 0.141, 0.5407, 0.4558], ["Mg", 0.1465, 0.0539, 0.6831], ["O", 0.0183, 0.0774, 0.556], ["O", 0.1587, 0.9341, 0.3484], ["O", 0.0999, 0.2569, 0.3989], ["O", 0.2921, 0.315, 0.6222], ["O", 0.1921, 0.574, 0.3706], ["O", 0.2396, 0.549, 0.8469], ["O", 0.6961, 0.3877, 0.567], ["O", 0.7633, 0.7017, 0.3658], ["Sc", 0.4616, 0.2549, 0.6176], ["Mg", 0.3825, 0.1217, 0.7801], ["Mg", 0.2133, 0.5623, 0.573], ["Mg", 0.0705, 0.8559, 0.2787], ["O", 0.74, 0.922, 0.7407], ["O", 0.044, 0.5731, 0.5401], ["O", 0.7891, 0.222, 0.6873], ["Mg", 0.7269, 0.5381, 0.6291], ["O", 0.3333, 0.6597, 0.5012], ["O", 0.4804, 0.4572, 0.4748], ["Mg", 0.7784, 0.2771, 0.2843], ["O", 0.9132, 0.5675, 0.6568], ["O", 0.1855, 0.1352, 0.4647], ["O", 0.8311, 0.0531, 0.4527], ["O", 0.6519, 0.7426, 0.504], ["O", 0.6586, 0.6541, 0.6844], ["Mg", 0.9236, 0.3951, 0.65], ["H", 0.2986, 0.497, 0.2462], ["H", 0.5651, 0.7792, 0.2446], ["H", 0.7926, 0.0975, 0.2309], ["H", 0.861, 0.4445, 0.1963], ["H", 0.7408, 0.5005, 0.9121], ["H", 0.5466, 0.834, 0.8792], ["H", 0.3401, 0.9245, 0.8607], ["H", 0.2713, 0.3975, 0.8676]]}, "definitions": "The barrier for holes is the channel's valence edge less the insulator's, and that for electrons is the insulator's conduction edge less the channel's. By our own rule, the glass's valence edge passes over one filled level for every 20 anions, which in oxides usually puts it 0.2 to 0.7 eV under the highest, and with nitrogen can put it further. Its conduction edge passes over up to as many empty levels that are spread over fewer than ten atoms.", "run_times": ["r²SCAN and HSE06 on the channel in our DFT code, 2 runs (3 to 12 atoms): 22 to 28 s each on 16 vCPUs (AMD EPYC, Intel Xeon).", "melt, quench and vibrations of the glass with PET-MAD, 6 runs (117 atoms): 1,901 to 2,045 s each on 4 vCPUs (AMD EPYC).", "r²SCAN relaxation of the glass in our DFT code, 6 runs (117 atoms): 92 to 457 s each on 16 vCPUs (AMD EPYC, Intel Xeon).", "levels of the glass in our DFT code, once with HSE06 and twice with dielectric-dependent PBE0, 6 runs (117 atoms): 309 to 605 s each on 16 vCPUs (AMD EPYC, Intel Xeon).", "melt and quench of the film with PET-MAD, 16 runs (138 atoms): 1,009 to 2,768 s each on 4 vCPUs (AMD EPYC, Intel Xeon).", "relaxation of the sheet on the film with PET-MAD and D3, 16 runs (174 atoms): 418 to 771 s each on 4 vCPUs (AMD EPYC).", "r²SCAN+rVV10 relaxation of the stack in our DFT code, 16 runs (174 atoms): 67 to 212 s each on 16 vCPUs (AMD EPYC, Intel Xeon)."]}